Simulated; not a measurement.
{"film": "amorphous InGaZnO₄", "defect": "two H in an oxygen vacancy", "method": "Plane-wave PAW DFT in VASP 6.6.1, with the potentials In_d, Ga_d_GW, Zn, O and H, at 450 eV, in a periodic amorphous cell of about 72 metal atoms, made self-consistent at the one k-point (¼, ¼, ¼). Each run begins with a rough one in PBEsol, which in a charged cell gives a BRMIX warning, as it starts from neutral atoms. Every run is a single point at a structure that r²SCAN relaxed in our DFT code, in a cell that a learned potential had quenched. A defect's structure is a minimum from a search about one site. It needn't be the lowest there, nor its charge the stable one. The cell has one defect for about 100 O, and a uniform background cancels any charge. Its O are matched to the perfect film's by the least movement, which also names any vacant site, and a distance from the defect is from the nearest of that site and its H. r²SCAN and LAK are meta-GGAs, and HSE06 is a screened hybrid. A quadrupole coupling, as NMR sees it, is C_Q = eQV_zz/h, where V_zz is the largest principal value in size of the electric field gradient at the nucleus, with the atoms at rest and no spin. η is that tensor's asymmetry, from 0 to 1, and near 1 the sign of C_Q means little. Q is 2.85783 for ²H, −25.58 for ¹⁷O, 772 for ¹¹⁵In, 107 for ⁷¹Ga and 122 for ⁶⁷Zn, in mb (Pyykkö, Mol. Phys. 116, 1328, 2018), the last good to 8%. The cores are frozen, so their polarisation is left out. The atoms described are any H, any hydroxyl's O, the nearest metal to any H on metal and, where electrons are trapped, the nearby metal or pair of metals whose spheres gain most s electrons in r²SCAN. Beside an H, those must also match the metals that hold the electrons in our DFT code. If that leaves no O or no metal, the most changed one is added, which is that within 4 Å whose 1s level the defect moves most, up or down. In, Ga and Zn count as bonded to O within 2.65, 2.35 and 2.5 Å, and to H within 2.45, 2.2 and 2.25, and H to O within 1.3.", "film's_making": "The film is modelled by 8 cubic, periodic and stoichiometric cells of 168 atoms, with no surface and no hydrogen of their own. A learned potential cooled each from a melt, at 10 K/ps from 1,900 to 700 K, at no pressure. r²SCAN relaxed the cells to zero pressure, though a cube keeps a shear stress of about 1 GPa, and aged them: it put a vacancy (neutral, and +2) or a proton at each O, or a hydride beside each metal atom, relaxed, undid that and relaxed again, and kept any form that was over 0.04 eV lower with no O–O or metal–metal bond. A wider search can still find lower ones. A sputtered or ALD film isn't made so, and its structure may differ.", "known_errors": "Against PySCF's r²SCAN with all electrons in 11 small molecules, the gradients at In, Ga and Zn were on average 10 to 12% too small with the usual potentials, and 2 to 4% with semicore ones, which free the next s and p shells. With either they were about 4% too small at O, and 3% too large at H. In four cells of amorphous InGaZnO₄, semicore potentials raised In's by 10%, Ga's by 9% and Zn's by 4%. No value here is corrected for that. In five defects' cells with the usual potentials, a cutoff of 600 eV or four k-points moved an element's in r²SCAN by under 1% on average. No larger cell was tried, and no second code has repeated a film.", "lab_check": "Against seven measured couplings of Zn, Ga and O in crystalline oxides and hydroxides, r²SCAN's median miss was 20%, which misses our bar of 15%, LAK's 20% and HSE06's 18%. r²SCAN's were 20 to 26% too small at three Ga, 43% at the one Zn, and up to 17% too large at three O. With semicore potentials, which we tried afterwards, its median miss was 18%. We found none at In or H, or in a film.", "series": "Quadrupole couplings: pairs of H in oxygen vacancies in amorphous InGaZnO₄", "cell": {"name": "cell 2, site 148", "atoms_with_no_defect": "In24 Ga24 Zn24 O96", "side_Å": 12.93, "film's_density_g/cm³": 5.84}, "charge": "0", "hydrogen_is": "two H on metals", "metals_about_the_vacant_site_in_the_perfect_film": "In2GaZn", "atoms_within_4_Å_of_the_defect_or_described_below,_by_their_numbers_in_this_cell,_xyz_in_Å": "the vacant site: 1.73 -1.58 -0.91; H 167: 0.00 0.00 0.00; H 168: 2.30 -1.68 -0.99; Ga 24: 3.37 -0.60 -1.68; Zn 50: -1.27 -0.32 1.10; Zn 64: -0.46 -1.04 -1.40; In 13: 2.08 -3.17 -2.34; O 93: 3.97 -0.17 0.07; O 112: 2.68 -1.30 -3.43; In 5: 0.70 -2.88 0.97; O 146: 0.22 -2.34 -2.85; O 78: -0.94 -2.40 -0.15; O 142: 1.70 -4.16 -0.47; O 135: 0.02 0.58 -2.63; O 130: -1.27 1.55 1.96; Ga 33: 0.97 2.05 -1.95; O 131: 4.16 -3.92 -1.78; O 120: 2.78 1.17 -1.91; O 115: 2.03 -1.83 2.14; O 147: -2.31 -0.51 -2.00; O 104: -0.59 -1.76 2.50; O 129: 5.08 -1.21 -2.40; O 111: -3.13 -0.47 0.60; Zn 55: 0.84 -0.74 -3.91; O 75: 1.39 2.97 -0.33; Zn 53: 3.23 -0.36 2.01; Ga 38: -1.88 1.29 -2.57; Ga 30: 5.64 -2.79 -1.60; In 20: -0.06 3.43 1.10; Zn 56: 3.56 -5.03 -0.31; O 126: -0.88 2.90 -2.09; O 107: 2.85 1.58 1.80; O 85: 6.00 -2.36 0.09", "about_this_form": ["The perfect film here is a lower form of the cell, to which the search for this defect led."], "nuclei": [{"nucleus": "²H of atom 167", "is": "an H on metal", "neighbours_(and_how_many_O_each_metal_has)": "Zn at 1.71 Å (4 O), Zn at 1.80 Å (4 O); nearest O at 2.58 and 2.69 Å", "C_Q_MHz": {"r²SCAN": -0.031, "LAK": -0.032, "HSE06": -0.033}, "η": {"r²SCAN": 0.98, "LAK": 0.98, "HSE06": 0.97}}, {"nucleus": "²H of atom 168", "is": "an H on metal", "neighbours_(and_how_many_O_each_metal_has)": "Ga at 1.67 Å (4 O), In at 2.03 Å (5 O); nearest O at 2.49 and 2.50 Å", "C_Q_MHz": {"r²SCAN": 0.049, "LAK": 0.051, "HSE06": 0.05}, "η": {"r²SCAN": 0.61, "LAK": 0.6, "HSE06": 0.6}}, {"nucleus": "¹⁷O of atom 78", "is": "the most changed O within 4 Å", "neighbours_(and_how_many_O_each_metal_has)": "Zn at 1.91 Å (4 O), In at 2.05 Å (5 O), In at 2.07 Å (6 O), Zn at 2.44 Å (4 O)", "from_the_defect_Å": 2.58, "in_the_perfect_film": "Zn at 1.90 Å (5 O), In at 2.10 Å (6 O), Zn at 2.13 Å (4 O), In at 2.17 Å (6 O)", "moved_from_there_Å": 0.38, "in_the_perfect_film_in_r²SCAN": {"C_Q_MHz": -2.3, "η": 0.76}, "C_Q_MHz": {"r²SCAN": 4.6, "LAK": 4.33, "HSE06": 4.81}, "η": {"r²SCAN": 0.6, "LAK": 0.63, "HSE06": 0.6}}, {"nucleus": "⁶⁷Zn of atom 50", "is": "the nearest metal to an H on metal", "neighbours": "O at 1.93, 2.06, 2.11 and 2.44 Å; H at 1.71 Å; nearest metal Zn at 2.72 Å", "from_the_defect_Å": 1.71, "in_the_perfect_film": "O at 1.90, 2.00, 2.04 and 2.13 Å; nearest metal Zn at 2.96 Å", "moved_from_there_Å": 0.41, "in_the_perfect_film_in_r²SCAN": {"C_Q_MHz": 34.7, "η": 0.48}, "C_Q_MHz": {"r²SCAN": -13.9, "LAK": -14.2, "HSE06": -14.8}, "η": {"r²SCAN": 0.54, "LAK": 0.53, "HSE06": 0.46}}, {"nucleus": "⁷¹Ga of atom 24", "is": "the nearest metal to an H on metal", "neighbours": "O at 1.88, 1.90, 1.95 and 2.01 Å; H at 1.67 Å; nearest metal In at 2.95 Å", "from_the_defect_Å": 1.67, "in_the_perfect_film": "O at 1.88, 1.89, 1.90, 2.00 and 2.05 Å; nearest metal In at 2.95 Å", "moved_from_there_Å": 0.17, "in_the_perfect_film_in_r²SCAN": {"C_Q_MHz": 10.8, "η": 0.93}, "C_Q_MHz": {"r²SCAN": 8.3, "LAK": 8.3, "HSE06": 8.6}, "η": {"r²SCAN": 0.96, "LAK": 0.95, "HSE06": 0.98}}], "other_atoms_within_4_Å": {"columns": "the atom (and its neighbours), its distance from the defect in Å, C_Q in MHz in the perfect film in r²SCAN, the same here in r²SCAN, LAK and HSE06, and η here in r²SCAN", "rows": ["Zn 64 (4 O and 1 H, was 5 O) 1.80 -20.9 -19.2 -19.4 -19.6 0.96", "In 13 (5 O and 1 H, was 6 O) 2.03 215 160 157 167 0.77", "O 93 (In2GaZn) 2.49 -2.81 -2.54 -2.38 -2.64 0.37", "O 112 (In2GaZn) 2.50 -1.30 -0.94 -0.83 -1.11 0.36", "In 5 (5 O, was 6 O) 2.51 -210 292 289 -309 0.98", "O 146 (InZn3) 2.57 -2.93 -2.71 -2.57 -2.76 0.67", "O 142 (In3Zn) 2.61 -1.09 1.28 -1.28 1.40 0.92", "O 135 (Ga2Zn2) 2.69 2.30 2.90 2.71 3.08 0.45", "O 130 (In3Zn) 2.80 1.26 -1.30 -1.30 -1.32 0.89", "Ga 33 (5 O) 2.99 -15.7 -17.2 -17.4 -18.0 0.22", "O 131 (In2GaZn) 3.01 -1.64 -1.80 -1.75 -1.77 0.92", "O 120 (In2Ga2) 3.03 -2.02 -2.32 -2.20 -2.39 0.33", "O 115 (InGaZn) 3.08 5.37 5.96 5.58 6.14 0.66", "O 147 (Ga3Zn) 3.10 2.44 2.17 2.14 2.20 0.79", "O 104 (In2GaZn) 3.11 3.25 2.21 2.13 2.25 0.92", "O 129 (In2Ga2) 3.15 3.61 3.74 3.53 3.89 0.40", "O 111 (GaZn2) 3.22 4.70 4.93 4.59 5.15 0.75", "Zn 55 (4 O) 3.24 -25.1 -22.4 -22.6 -23.2 0.93", "O 75 (In2GaZn) 3.29 4.06 4.04 3.84 4.19 0.64", "Zn 53 (4 O) 3.41 -22.6 -22.4 -22.7 -23.3 0.92", "Ga 38 (5 O) 3.43 12.6 13.6 13.5 14.1 0.91", "Ga 30 (4 O) 3.57 -19.8 -22.0 -22.0 -23.0 0.53", "In 20 (5 O) 3.60 180 138 137 146 0.69", "Zn 56 (4 O) 3.64 -23.0 -21.5 -21.8 -22.4 0.80", "O 126 (Ga3Zn) 3.68 -3.27 -3.15 -3.01 -3.27 0.26", "O 107 (InGaZn) 3.72 5.18 5.20 4.84 5.42 0.29", "O 85 (In2Ga) 3.91 3.93 3.86 3.49 4.09 0.91"]}, "run_times": ["r²SCAN ground state, with core levels and field gradients, in VASP, 2 runs (168 to 169 atoms): 748 to 843 s each on 16 vCPUs (AMD EPYC).", "LAK ground state, with core levels and field gradients, in VASP (169 atoms): 901 s on 16 vCPUs (AMD EPYC).", "HSE06 ground state, with core levels and field gradients, in VASP (169 atoms): 3,290 s on 16 vCPUs (AMD EPYC)."]}